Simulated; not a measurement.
{"formula": "Tl2MgCdBr6", "space_group": "R-3", "property": "Bader charges", "method": {"name": "r²SCAN+rVV10, with Bader's analysis of the density", "program": "our DFT code", "known_error": "In our tests on over 100 crystals, our DFT code's and VASP's mean charges of an element differed by 0.01 e in the median, and by about 0.3 e at most, in perchlorates, where our DFT code's match a calculation with all the electrons."}, "notes": ["A Bader charge is not an oxidation state: in a salt it's usually smaller, and in an alloy it also counts how the atoms share the space.", "Our own script averages the atoms' charges, and gives any maximum of the density on a bond between two like atoms of a non-metal or metalloid to those atoms.", "The values leave out spin–orbit coupling.", "The remaining notes are on the crystal's structure and ground state.", "Without spin–orbit coupling, the gap in r²SCAN+rVV10 of a halide of Tl or Pb is typically about 10% too narrow."], "values": {"mean_charges_e": {"Tl": 0.73, "Mg": 1.72, "Cd": 1.12, "Br": -0.72}, "mean_basin_volumes_Å3": {"Tl": 32.4, "Mg": 5.9, "Cd": 16.5, "Br": 35.1}}, "structure": {"cell": {"a": 7.588, "c": 17.92}, "sites": [["Tl", "6c", 0, 0, 0.2473], ["Mg", "3a", 0, 0, 0], ["Cd", "3b", 0, 0, 0.5], ["Br", "18f", 0.0079, 0.4357, 0.7494]], "relaxed_in": "r²SCAN+rVV10", "starting_structure": "a calculated one from the Alexandria database"}, "ground_state": {"method": "r²SCAN+rVV10", "program": "our DFT code", "energy_above_hull_meV_per_atom": 53, "magnetic_order": "none"}, "notes_on_the_results": {"notes": ["The remaining notes are on the crystal's structure and ground state.", "The crystal's relaxation began in space group R3 with 10 atoms in the primitive cell, and ended within 0.03 Å of the higher symmetry of space group R-3."]}, "run_times": {"this_property": ["Our DFT code, r²SCAN+rVV10 single point with Bader charges (10 atoms, 5×5×5 k-mesh): 41 s on 4 vCPUs (Intel Xeon)."]}}